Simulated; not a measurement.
{"formula": "BaMgCoGa2", "space_group": "P4/mmm", "property": "magnetic moments under pressure", "method": {"name": "r²SCAN, from cells of slightly less and more volume with the shape and atoms relaxed, at 0 K", "program": "dft", "known_error": "In our tests of r²SCAN on three strongly magnetic metals, the net moment's fall with pressure was within 12% of the measured one in two of them, but three times too small in YFe₂, and in 29 crystals whose d ln m/d ln V was 1 or more, another meta-GGA found no magnetic order in half, and typically differed by a factor of two in the rest."}, "notes": ["The remaining notes are on the crystal's structure and ground state.", "r²SCAN puts the magnetic metals Cr, Fe and Co too low in energy beside many of their compounds, so one that has been made can seem unstable, most of all where that element is among its competing phases.", "r²SCAN can give a metal moments that are too large, or that the real one lacks, and can choose the wrong order."], "structure": {"cell": {"a": 4.7, "c": 4.919}, "sites": [["Ba", "1a", 0, 0, 0], ["Mg", "1c", 0.5, 0.5, 0], ["Co", "1d", 0.5, 0.5, 0.5], ["Ga", "2e", 0, 0.5, 0.5]], "relaxed_in": "r²SCAN", "starting_structure": "a calculated one from the Alexandria database"}, "values": {"log_moment_slope_with_log_volume": 2.3, "hydrostatic_bulk_modulus_GPa": 58.9}, "ground_state": {"method": "r²SCAN", "program": "dft", "energy_above_hull_meV_per_atom": 117, "magnetic_order": "ferromagnetic"}, "notes_on_the_results": {"notes": ["With 2% less and more volume (steps of 0.02 in ln V), and the shape and atoms relaxed, in the same magnetic order, the pressure changes by +1.23 and −1.13 GPa, which is a bulk modulus of 58.9 GPa. Each 1% of volume changes a by 0.32% and c by 0.37%.", "The integral of the spin density's size, which is 0.27 μB per atom, changes by −4.76% when squeezed and by +4.44% when stretched, so d ln m/d ln V is 2.30. The net moment changes by −0.033 and +0.028 μB per formula unit."]}, "run_times": {"this_property": ["r²SCAN relaxation in a fixed cell, 5 runs (5 atoms, 810 k-points, spin-polarised, 1 step): 7 to 10 s each on 16 vCPUs (AMD EPYC), summing to 44 s."]}}